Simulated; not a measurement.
{"formula": "CdZnTe2", "space_group": "Cm", "property": "point defect", "of": {"defect": "Li on Cd's site", "site": ["Cd", "2a", 0.2449, 0, 0.7371]}, "method": {"name": "HSE06 supercell at one k-point, with the atoms held where r²SCAN+rVV10 left them after a search in PBEsol, and corrected for its size", "program": "VASP 6.6.1, with our DFT code for the band gap and the permittivities, and pydefect 0.10.1 for the correction", "known_error": "Only two deep acceptors' levels were checked, which were 0.06 and 0.13 eV deeper than measured."}, "notes": ["Only the nearest neighbours are listed, so longer bonds may be left out.", "A shallow level's depth isn't the hybrid's own, since the model takes its mass and permittivity from the study in r²SCAN.", "The remaining notes are on the crystal's structure and ground state.", "The gap in r²SCAN+rVV10 is typically 20 to 30% too narrow, by our tests.", "With spin–orbit coupling a gap in r²SCAN+rVV10 is usually too narrow, so it needn't be nearer the real one than the gap without."], "caution": "Some of these results are doubtful; see the notes after them.", "values": {"host_band_gap_eV": 1.83, "stable_charges": [0, -1], "transition_levels": [{"charges": "0/-1", "above_valence_band_eV": 0.04, "below_conduction_band_eV": 1.79, "kind": "shallow acceptor"}]}, "structure": {"cell": {"a": 14.74, "b": 4.433, "c": 7.747, "beta": 99.74}, "sites": [["Cd", "2a", 0, 0, 0], ["Cd", "2a", 0.2449, 0, 0.7371], ["Zn", "2a", 0.4938, 0, 0.4858], ["Zn", "2a", 0.7488, 0, 0.2468], ["Te", "2a", 0.1938, 0, 0.0712], ["Te", "2a", 0.4383, 0, 0.7911], ["Te", "2a", 0.6753, 0, 0.5347], ["Te", "2a", 0.9306, 0, 0.3174]], "relaxed_in": "r²SCAN+rVV10", "starting_structure": "a calculated one from the Alexandria database"}, "ground_state": {"method": "r²SCAN+rVV10", "program": "our DFT code", "energy_above_hull_meV_per_atom": 8, "magnetic_order": "none"}, "notes_on_the_results": {"notes": ["Charges from +1 to −1 were calculated, in a supercell of 48 atoms whose images lie 11.8 Å apart. There, at one mean-value k-point, away from Γ, VASP relaxed nine defect structures with PBEsol, and then, with r²SCAN+rVV10, the best at each charge that the defect held. A relaxation stops, often at its first step in the second functional, once it is predicted to gain under 4 meV more in the first or 8 meV in the second, and that gain is counted. One that runs out of steps may have up to 50 meV left. The size correction (after Kumagai and Oba) uses a static permittivity of 10.5 to 10.6 by axis. Of two sites it is on the one that is lowest at a charge of −1, by 0.00 eV in PBEsol. Its other charges were started only there, and on another site its levels may differ.", "VASP then ran HSE06 on three of the defect's structures and on the perfect cell, with the atoms held. Those are the states that were stable in r²SCAN or might become so, and the hybrid hasn't tested any other charge. The valence-band top is the perfect cell's highest level, moved by r²SCAN's step from its k-point to the true top, and the gap of 1.8 eV is HSE06's by our DFT code. These values leave out spin–orbit coupling, which narrows the ground state's gap by 0.25 eV.", "As the Fermi level rises through the gap, the defect's charge goes from 0 to −1. (0/−1) is shallow: no deeper state of its hole was found, and a hydrogen-like model with a calculated band mass of 0.35 free-electron masses binds it by roughly 0.044 eV. No positive state was found to be stable in the gap (though the crossing (+1/−1) lies only 0.09 eV inside the valence band).", "Counting from the valence-band top, the study from r²SCAN+rVV10's energies, in the same gap, has (0/−1) shallow, about 0.044 eV from the valence-band top by a hydrogen-like model.", "At a charge of −1, it has 4 Te at 2.71 Å, where Cd had 4 Te at 2.81 Å.", "In HSE06 some of the charge is in a band at a charge of 0, so that state is left out.", "These further numbers aren't settled. A state at a charge of 0 isn't counted, since some of the charge is in a band. If it is counted, then by HSE06's own states, at +1, 0 and −1, (0/−1) lies 0.15 eV above the valence-band top. The energy of so spread a hole depends on the cell. At its one k-point, the perfect crystal's highest filled level lies 0.13 eV below the valence-band top, and the hole gains up to 0.09 eV by exchange with itself.", "Another form of this crystal is 4 meV per atom lower, so this one may be unstable to a distortion that this supercell can't hold."]}, "run_times": {"this_property": ["Our DFT code, r²SCAN single point, 2 runs (8 atoms): 8 s (36 k-points) and 20 s (160 k-points) on 4 vCPUs (AMD EPYC).", "Our DFT code, r²SCAN single point with band energies, 3 runs (8 atoms): from 9 s (36 k-points, bands at 11 k-points) to 29 s (36 k-points, bands at 100 k-points) on 4 vCPUs (AMD EPYC), summing to 56 s.", "Our DFT code, HSE06 single point (8 atoms, 72 k-points): 2.2 min on 16 vCPUs (AMD EPYC).", "Our DFT code, r²SCAN DFPT Γ-point phonons, permittivity and Born charges with their ground state (8 atoms, 96 k-points, 432-point k-mesh for the density and further k-points of its own for the field's response): 3.7 min on 16 vCPUs (AMD EPYC).", "pydefect, finite-size charge corrections, 10 runs: 2 to 3 s each on 4 vCPUs, summing to 23 s.", "Its runs, timed or not, include those on the perfect crystal, and the semilocal search for the defect's structures."]}}